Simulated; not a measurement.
{"series": "Core levels of the products of the adsorption of SiHx on bare α-Al₂O₃(0001)", "what_changes": "the number of H", "about": "These values are gathered from the members' own records, and the series may have further members that aren't given here. A pair of members is compared in the methods that have both. The methods disagree on it if two put it in opposite orders, each by more than any stated margin, and it's otherwise too close to tell if one is within that margin. Signs are counted likewise. A percentage is null where the mean size is within the margin. Agreement between methods doesn't show that they're right.", "quantities": [{"quantity": "Si 2p3/2 binding energy from the clean face's vacuum level, in eV", "methods_and_checks": ["Plane-wave PAW DFT in VASP 6.6.1, as the difference of total energies with and without a core hole, corrected on a surface for the hole's periodic images. Each functional takes the same structure, which r²SCAN+rVV10 in our DFT code relaxed, mostly from a learned potential's proposal. Each element's binding energies are tied to one measured line, so the functionals' agreement on their size shows little, and it's their changes between members that test them. The runs have a frozen core, and on our test molecules r²SCAN's 2p shifts of Al, Si, P and S were on average 6 to 7% larger than all-electron PySCF's, by up to 0.6 eV, and some metals' were off by as large a share or more. A small shift whose initial- and final-state parts nearly cancel can be off by a larger one. A member with unlike atoms of an element gives the sort that its note names. Unless the quantity names an element, that atom can be of another element from one member to the next, as the one that binds comes first. Outside metals each face has its own zero, its vacuum level, so a change of binding energy between faces includes that of their potentials, and spectra wouldn't show it as it stands. Members can differ in their site and coverage, and their own records have the known errors."], "members": [{"member": "SiH2", "note": "2p3/2 of Si, bonded to 3 O of the surface; its sort is unchecked against measurements", "r²SCAN": 106.33, "HSE06": 106.45, "PBEsol": 106.36}, {"member": "SiH4", "note": "2p3/2 of Si in SiH3, bonded to 3 H, and to O of the surface; its sort is unchecked against measurements", "r²SCAN": 107.08, "HSE06": 107.13, "PBEsol": 106.96}], "agreement": {"margin": 0.1, "all methods": {"on_each_member's_sign": {"agree": 2, "disagree": 0}, "on_each_pair's_order": {"agree": 1, "disagree": 0}}, "HSE06 against r²SCAN": {"on_each_member's_sign": {"agree": 2, "disagree": 0}, "on_each_pair's_order": {"agree": 1, "disagree": 0}, "mean_difference": 0.085, "mean_absolute_difference_as_percent_of_the_mean_size": 0.1, "mean_absolute_difference_in_changes_between_members_as_percent_of_their_mean_size": 9.3}, "PBEsol against r²SCAN": {"on_each_member's_sign": {"agree": 2, "disagree": 0}, "on_each_pair's_order": {"agree": 1, "disagree": 0}, "mean_difference": -0.045, "mean_absolute_difference_as_percent_of_the_mean_size": 0.1, "mean_absolute_difference_in_changes_between_members_as_percent_of_their_mean_size": 20.0}}}, {"quantity": "shift of the named atom's line from the free molecule's, in eV", "methods_and_checks": ["Plane-wave PAW DFT in VASP 6.6.1, as the difference of total energies with and without a core hole, corrected on a surface for the hole's periodic images. Each functional takes the same structure, which r²SCAN+rVV10 in our DFT code relaxed, mostly from a learned potential's proposal. Each element's binding energies are tied to one measured line, so the functionals' agreement on their size shows little, and it's their changes between members that test them. The runs have a frozen core, and on our test molecules r²SCAN's 2p shifts of Al, Si, P and S were on average 6 to 7% larger than all-electron PySCF's, by up to 0.6 eV, and some metals' were off by as large a share or more. A small shift whose initial- and final-state parts nearly cancel can be off by a larger one. A member with unlike atoms of an element gives the sort that its note names. Unless the quantity names an element, that atom can be of another element from one member to the next, as the one that binds comes first. Outside metals each face has its own zero, its vacuum level, so a change of binding energy between faces includes that of their potentials, and spectra wouldn't show it as it stands. Members can differ in their site and coverage, and their own records have the known errors."], "members": [{"member": "SiH2", "note": "2p3/2 of Si, bonded to 3 O of the surface; counted from free SiH2's Si bonded to 2 H; its sort is unchecked against measurements", "r²SCAN": -1.95, "HSE06": -1.86, "PBEsol": -2.06}, {"member": "SiH4", "note": "2p3/2 of Si in SiH3, bonded to 3 H, and to O of the surface; counted from free SiH4's Si bonded to 4 H; its sort is unchecked against measurements", "r²SCAN": -0.02, "HSE06": 0.03, "PBEsol": -0.14}], "agreement": {"margin": 0.1, "all methods": {"on_each_member's_sign": {"agree": 1, "disagree": 0, "too_close_to_tell": 1}, "on_each_pair's_order": {"agree": 1, "disagree": 0}}, "HSE06 against r²SCAN": {"on_each_member's_sign": {"agree": 1, "disagree": 0, "too_close_to_tell": 1}, "on_each_pair's_order": {"agree": 1, "disagree": 0}, "mean_difference": 0.07, "mean_absolute_difference_as_percent_of_the_mean_size": 7.1, "mean_absolute_difference_in_changes_between_members_as_percent_of_their_mean_size": 2.1}, "PBEsol against r²SCAN": {"on_each_member's_sign": {"agree": 1, "disagree": 0, "too_close_to_tell": 1}, "on_each_pair's_order": {"agree": 1, "disagree": 0}, "mean_difference": -0.115, "mean_absolute_difference_as_percent_of_the_mean_size": 11.7, "mean_absolute_difference_in_changes_between_members_as_percent_of_their_mean_size": 0.5}}}, {"quantity": "shift from the substrate's own line, of a surface atom that the species has changed, in eV", "methods_and_checks": ["Plane-wave PAW DFT in VASP 6.6.1, as the difference of total energies with and without a core hole, corrected on a surface for the hole's periodic images. Each functional takes the same structure, which r²SCAN+rVV10 in our DFT code relaxed, mostly from a learned potential's proposal. Each element's binding energies are tied to one measured line, so the functionals' agreement on their size shows little, and it's their changes between members that test them. The runs have a frozen core, and on our test molecules r²SCAN's 2p shifts of Al, Si, P and S were on average 6 to 7% larger than all-electron PySCF's, by up to 0.6 eV, and some metals' were off by as large a share or more. A small shift whose initial- and final-state parts nearly cancel can be off by a larger one. A member with unlike atoms of an element gives the sort that its note names. Unless the quantity names an element, that atom can be of another element from one member to the next, as the one that binds comes first. Outside metals each face has its own zero, its vacuum level, so a change of binding energy between faces includes that of their potentials, and spectra wouldn't show it as it stands. Members can differ in their site and coverage, and their own records have the known errors."], "members": [{"member": "SiH2", "note": "1s of surface O bonded to 3 Al, and to Si of the species; its sort is unchecked against measurements", "r²SCAN": 0.91, "HSE06": 0.92, "PBEsol": 0.87}, {"member": "SiH4", "note": "1s of surface O bonded to 2 Al, and to Si of the species; its sort is unchecked against measurements", "r²SCAN": 1.9, "HSE06": 1.91, "PBEsol": 1.82}], "agreement": {"margin": 0.1, "all methods": {"on_each_member's_sign": {"agree": 2, "disagree": 0}, "on_each_pair's_order": {"agree": 1, "disagree": 0}}, "HSE06 against r²SCAN": {"on_each_member's_sign": {"agree": 2, "disagree": 0}, "on_each_pair's_order": {"agree": 1, "disagree": 0}, "mean_difference": 0.01, "mean_absolute_difference_as_percent_of_the_mean_size": 0.7, "mean_absolute_difference_in_changes_between_members_as_percent_of_their_mean_size": 0.0}, "PBEsol against r²SCAN": {"on_each_member's_sign": {"agree": 2, "disagree": 0}, "on_each_pair's_order": {"agree": 1, "disagree": 0}, "mean_difference": -0.06, "mean_absolute_difference_as_percent_of_the_mean_size": 4.3, "mean_absolute_difference_in_changes_between_members_as_percent_of_their_mean_size": 4.0}}}]}